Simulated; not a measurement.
{"formula": "YMg2S3", "space_group": "P-3m1", "property": "optical response and colour of a metal", "method": {"name": "r²SCAN", "program": "dft", "known_error": "In our tests on 21 metals, its reflectance near 633 nm missed the measured one by 4 percentage points in the median, but by 19 to 28 in copper, TiN and AuAl₂, and in an earlier test by 38 in VN."}, "notes": ["The spectrum is that of independent particles, without local fields or spin–orbit coupling. The free electrons' damping isn't calculated, but taken as 0.1 eV. The transitions between bands are smeared by 0.1 eV, and their lifetimes, which would smooth peaks and dips, are left out.", "A reflectance is a flat surface's at normal incidence, and the colour is that of its mirror reflection in daylight. They and ε are means over polarisations. The film is free-standing and has that mean ε, and the sunlight is AM1.5G. The sphere is far smaller than the wavelength, and a value for a range is a mean over photon energy. The dip is the lowest clear local minimum from 390 to 750 nm, and its place is only rough.", "The lowest plasmon is taken as the first energy at which ε₁ rises through zero with an ε₂ under 2, or under 5 if that zero is sharp. The strongest peak of energy loss can lie far higher."], "structure": {"cell": {"a": 3.723, "c": 9.428}, "sites": [["Y", "1a", 0, 0, 0], ["Mg", "2d", "1/3", "2/3", 0.3414], ["S", "1b", 0, 0, 0.5], ["S", "2d", "1/3", "2/3", 0.8143]], "relaxed_in": "r²SCAN", "starting_structure": "a calculated one from the Open Quantum Materials Database"}, "values": {"unscreened_plasma_energy_of_free_electrons_eV": 3.42, "least_unscreened_plasma_energy_over_polarisations_eV": 1.19, "polarisation_of_plasmon_and_onset": "across c", "lowest_plasmon_eV": 1.63, "interband_onset_eV": 1.8, "width_of_clear_window_above_plasmon_eV": 0.17, "reflectance_percent": {"450 nm": 15, "550 nm": 9, "633 nm": 16, "650 nm": 15}, "permittivity_at_633_nm": {"ε1": 3.7, "ε2": 2.4}, "dip_in_reflectance": {"wavelength_nm": 540, "reflectance_percent": 9}, "interband_ε2": {"0.5 eV": 0.0, "0.75 eV": 0.02, "1 eV": 0.15, "1.25 eV": 0.31, "1.5 eV": 0.36, "2 eV": 2.3, "3 eV": 0.54, "5 eV": 3.0}, "colour_CIELAB": {"L*": 41, "a*": 13, "b*": -7, "C*": 15}, "sunlight_absorbed_by_an_opaque_piece_percent": 66, "daylight_through_a_10_nm_film_percent": 86, "width_of_hyperbolic_range_eV": 1.05, "absorption_of_a_small_sphere_in_water_um2_per_um3": {"400 to 700 nm": 5.3, "700 to 1350 nm": 21}, "mean_interband_ε2_from_800_to_2500_nm": 0.17}, "ground_state": {"method": "r²SCAN", "program": "dft", "energy_above_hull_meV_per_atom": 74, "magnetic_order": "none"}, "notes_on_the_results": {"notes": ["The free electrons' plasma energy is 3.42 eV (4.1 across c and 1.2 along c). The plasmon is given for light polarised across c, where the crystal conducts best. With the transitions between bands, the lowest plasmon lies at 1.63 eV, where that polarisation's ε₁ rises through zero and ε₂, with the free electrons' part, is 0.94. By axis, the lowest plasmons are: 1.63 eV across c and 0.43 eV along c.", "Up to 8 eV, the mean ε₂ of the transitions between bands has local peaks of 2.3 at 2.0 eV, 3.8 at 3.6 eV and 11 at 6.5 eV. For light polarised across c, the ε₂ of the transitions between bands first reaches 1 at 1.80 eV. It stays under 1 from the plasmon up to 1.80 eV, which is a clear window of 0.17 eV.", "At 633 nm, by axis, ε is 1.8 + 2.2i across c and 7.4 + 2.8i along c. Depending on the polarisation, it reflects 12% across c and 23% along c, a contrast of 12 points by the unrounded values.", "Between 0.5 and 5 eV, a small sphere of it in water absorbs with its most prominent peak at 1.32 eV, where its cross-section for each volume is 78 μm² per μm³ and ε is −3.5 + 1.2i for the polarisation that absorbs most. The sphere's plasmon needs ε₁ near −3.5 and a small ε₂.", "From 0.48 eV to 1.53 eV the crystal is hyperbolic: ε₁ is negative for one polarisation and positive for another, and in both larger in size than ε₂. The loss matters least at 0.84 eV, where ε is −17 + 2.9i across c and 5.3 + 0.24i along c. Its lower end is set by the positive ε₁, and just beyond it ε is 0.98 + 1.3i along c. Its upper end is set by the negative ε₁, and just beyond it ε is −0.89 + 0.95i across c."]}, "run_times": {"this_property": ["r²SCAN single point with independent-particle optics (6 atoms, 576 k-points, 64 bands, k·p interpolation between the k-points): 34 s on 4 vCPUs (AMD EPYC)."]}}